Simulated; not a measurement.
{"formula": "Ni5Cu2Zn2", "space_group": "P-1", "property": "relaxed structure and formation energy", "method": {"name": "r²SCAN", "program": "dft", "known_error": "On magnetic metals in our tests, it missed measured formation enthalpies by 0.08 eV per atom and volumes by 2% on average. Its competing phases and elements may have used any of our builds. Put on one zero, their energies agreed within 0.13 meV per atom in nine of ten, but about one magnetic run in fifty ended in another state."}, "notes": ["A learned potential took the relaxation's first steps, and DFT finished it. No distortion of lower symmetry was looked for, except any that an order of spins or orbitals brings, so the crystal may be unstable against one.", "The hull is built from a list of measured and predicted phases of these elements, in the same method. Most of those were relaxed by a learned potential and then loosely by DFT, which in a few left the potential's cell as it was.", "In our tests the cohesive energies of 22 transition metals missed by 0.4 eV per atom on average, and a compound carries its elements' errors in proportion.", "The states at the Fermi level are averaged over about 0.1 eV.", "A label such as Ni1 counts that element's sites, in the structure's order.", "The formation energy is relative to ferromagnetic fcc Ni, fcc Cu and hcp Zn."], "caution": "Some of these results are doubtful; see the notes after them.", "structure": {"cell": {"a": 4.346, "b": 4.352, "c": 6.606, "alpha": 109.26, "beta": 89.8, "gamma": 119.78}, "sites": [["Ni", "1a", 0, 0, 0], ["Ni", "2i", 0.1114, 0.5549, 0.3349], ["Ni", "2i", 0.214, 0.1029, 0.6643], ["Cu", "2i", 0.4453, 0.2243, 0.3367], ["Zn", "2i", 0.3319, 0.6638, 0.0005]], "relaxed_in": "r²SCAN", "before_relaxation": {"source": "a calculated one from the Alexandria database", "space_group": "P-1", "cell": {"a": 4.406, "b": 4.411, "c": 6.687, "alpha": 109.14, "beta": 90.02, "gamma": 119.79}, "sites": [["Ni", "1a", 0, 0, 0], ["Ni", "2i", 0.1096, 0.5557, 0.335], ["Ni", "2i", 0.2159, 0.1031, 0.6646], ["Cu", "2i", 0.444, 0.2242, 0.337], ["Zn", "2i", 0.3317, 0.6632, 0.0006]]}}, "values": {"formation_energy_eV_per_atom": -0.048, "energy_above_hull_meV_per_atom": 65, "cohesive_energy_eV_per_atom": 3.83, "band_gap_eV": 0.0, "states_at_fermi_level_per_eV_per_atom": 0.87, "unenhanced_sommerfeld_coefficient_mJ_per_K2_per_mol_of_atoms": 2.06, "density_g_per_cm3": 9.12, "volume_Å3_per_atom": 11.15, "magnetic_order": "ferromagnetic", "kind_of_order_is_decided_in_this_method": false, "net_moment_μB_per_formula_unit": 1.56, "dimensions_of_bonding": 3, "is_polar": false, "nearest_neighbours_Å": {"Ni–Ni": 2.46, "Cu–Cu": 2.47, "Zn–Zn": 2.5}, "neighbours": {"Ni1": "4 Ni (2 at 2.49 and 2 at 2.51 Å), 6 Zn (4 at 2.51 and 2 at 2.52 Å) and 2 Cu at 2.52 Å [cuboctahedron]", "Ni2": "6 Ni at 2.48 to 2.54 Å, 4 Cu at 2.48 to 2.52 Å and 2 Zn at 2.50 and 2.52 Å [cuboctahedron]", "Ni3": "6 Ni at 2.46 to 2.54 Å, 4 Cu (2 at 2.49, 1 at 2.51 and 1 at 2.54 Å) and 2 Zn at 2.52 and 2.53 Å [cuboctahedron]", "Cu": "1 Cu at 2.47 Å, 9 Ni at 2.48 to 2.54 Å and 2 Zn at 2.52 Å [cuboctahedron]", "Zn": "3 Zn (2 at 2.50 and 1 at 2.54 Å), 7 Ni at 2.50 to 2.53 Å and 2 Cu at 2.52 Å [cuboctahedron]"}, "lowest_mixture_of_other_formulas": [{"formula": "NiZn", "space_group": "P4/mmm", "share_of_atoms": 0.444, "formation_energy_eV_per_atom": -0.254, "structure_is_from": "the Materials Project"}, {"formula": "Ni", "share_of_atoms": 0.333}, {"formula": "Cu", "share_of_atoms": 0.222}], "energy_above_that_mixture_meV_per_atom": 65}, "notes_on_the_results": {"notes": ["Another structure of this formula, one from Alexandria in space group C2/m, lies 19 meV per atom below the crystal. That structure has a formation energy of −0.067 eV per atom and 11.1 Å³ per atom, and is listed with 9 atoms in its primitive cell. On its own mesh of k-points, that structure's gap is zero in r²SCAN.", "The magnetic order is undecided, since the lowest states are too close to rank with confidence. DFT often gives a metal weak moments that the real one lacks, so this one's may not be real."]}, "run_times": {"relaxation_and_ground_state": ["The learned potential PET-OMat, first guess at the structure, which DFT may not use (9 atoms): 12 s on 4 vCPUs (AMD EPYC).", "r²SCAN single point, 2 runs (9 atoms): 24 s (320 k-points, light settings) and 27 s (108 k-points, spin-polarised) on 4 vCPUs (Intel Xeon).", "r²SCAN single point, 38 runs (spin-polarised): from 12 s (9 atoms, 320 k-points, light settings) to 1.9 min (18 atoms, 504 k-points) on 16 vCPUs, summing to 29 min.", "r²SCAN relaxation, 4 runs (spin-polarised): from 75 s (9 atoms, 420 k-points, 5 steps) to 2.1 min (18 atoms, 504 k-points, 5 steps) on 16 vCPUs (Intel Xeon), summing to 6.5 min.", "r²SCAN single point, 4 runs (18 atoms, 160 k-points, spin-polarised, light settings): 2.0 to 3.8 min each on 16 vCPUs (Intel Xeon), summing to 11 min.", "r²SCAN single point with band energies, 3 runs (9 atoms, 1,008 k-points, spin-polarised): from 74 s to 2.5 min (both of those: bands at 376 k-points) on 16 vCPUs (Intel Xeon), summing to 5.3 min.", "Together these used 14 vCPU-hours."]}}